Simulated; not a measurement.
{"formula": "Ti3Ni20B6", "space_group": "Fm-3m", "property": "phonon-limited electrical resistivity", "method": {"name": "Harmonic phonons and their coupling to the electrons by linear response in r²SCAN, without spin–orbit coupling, and then the Boltzmann equation, whose result our own script scales to the converged plasma energy", "program": "dft", "known_error": "In our tests it gave 0.35 to 1.6 times the measured resistivities of 37 compounds, and typically 0.85 times."}, "notes": ["The mesh of phonons stands for a supercell 15 Å wide. The electrons' smearing of 0.4 eV, with which the phonons were calculated, can hide a weak charge-density wave. For the sums over the Fermi surface, the phonons and their coupling were interpolated onto a much denser mesh.", "The wire is a square one along an edge of the cubic cell, whose walls scatter every electron diffusely. Wires in other directions may differ: in our two tests on cubic metals, they gave up to 7% more in NiAl, and about twice as much in ReO₃.", "In our tests on 20 superconductors, λ in r²SCAN was typically 1.5 times the value inferred from experiment."], "caution": "Some of these results are doubtful; see the notes after them.", "structure": {"cell": {"a": 10.429}, "sites": [["Ti", "4a", 0, 0, 0], ["Ti", "8c", 0.25, 0.25, 0.25], ["Ni", "32f", 0.3829, 0.3829, 0.3829], ["Ni", "48h", 0, 0.1709, 0.1709], ["B", "24e", 0.2681, 0, 0]], "relaxed_in": "r²SCAN", "starting_structure": "a calculated one from the Materials Project"}, "values": {"resistivity_300K_microohm_cm": 45, "resistivity_rise_300K_percent_per_K": 0.41, "resistivity_77K_microohm_cm": 4.4, "resistivity_of_8nm_wire_along_best_of_three_axes_300K_microohm_cm": 64, "current_weighted_mean_free_path_300K_nm": 3.8, "drude_lifetime_300K_fs": 16, "electronic_thermal_conductivity_by_wiedemann_franz_300K_W_per_m_K": 16, "plasma_energy_eV": 2.6, "root_mean_square_fermi_speed_1e6_m_per_s": 0.18, "states_of_both_spins_at_fermi_level_per_eV_per_atom": 0.8, "electron_phonon_coupling_lambda": 0.3, "transport_electron_phonon_coupling": 0.31, "phonon_energy_below_which_half_of_the_transport_coupling_lies_meV": 25, "phonon_energy_below_which_half_of_the_resistivity_at_77K_lies_meV": 20}, "ground_state": {"method": "r²SCAN", "program": "dft", "energy_above_hull_meV_per_atom": 0, "magnetic_order": "none"}, "notes_on_the_results": {"notes": ["The density of states is averaged over much less than 0.1 eV, and a mean over that range differs from it.", "In μΩ cm, the resistivity is 1207 times the transport coupling, λ_tr, over the square of the plasma energy in eV, times 0.88 for how fully 300 K excites the phonons, and times 0.91 for the rest: the current favours the states that scatter least, and the bands change within kT of the Fermi level. The rise with temperature and the value at 77 K are by Ziman's formula, which at 77 K lay 10 to 80% above the full Boltzmann equation in our tests.", "The mean free path isn't scaled to the converged plasma energy, and its convergence with the mesh for the Fermi surface wasn't checked. With an eighth of the points on the mesh for the Fermi surface, the resistivity comes out within 1%, and the wire's differs by under 1%. The density of states on the mesh for the Fermi surface is 3% below the converged one, so λ is probably about as much too low. The figure that is given for the states at the Fermi level is the converged one, and not the mesh's. The phonons' own mesh wasn't refined.", "The Fermi level lies on a narrow peak, where the density of states is 32% above its mean over about 0.2 eV either way. The smeared phonons don't feel that peak, and scattering would wash it out, so λ may be too high. Spin fluctuations are left out, and if they are strong here they would add to the resistivity."]}, "run_times": {"this_property": ["r²SCAN single point (29 atoms, 3×3×3 k-mesh): 8 s on 4 vCPUs (AMD EPYC).", "r²SCAN single point (29 atoms, 7×7×7 k-mesh): 12 s on 16 vCPUs (AMD EPYC).", "r²SCAN relaxation (29 atoms, 5×5×5 k-mesh, 2 steps): 9 s on 16 vCPUs (AMD EPYC).", "r²SCAN DFPT electron–phonon coupling with its ground state, Boltzmann resistivity and Eliashberg equations (29 atoms, 4×4×4 k-mesh, 2×2×2 q-mesh, 12×12×12 fine k- and q-mesh): 28 min on 60 vCPUs (Intel Xeon).", "Together these used 28 vCPU-hours."]}}